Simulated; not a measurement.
{"formula": "Zr2ON2", "space_group": "P1", "property": "point defect", "of": {"defect": "N on O's site", "site": ["O", "1a", 0.2908, 0.3005, 0.824]}, "method": {"name": "DD-RSH-CAM supercell at one k-point, with the atoms held where r²SCAN left them after a search in PBEsol, and corrected for its size", "program": "VASP 6.6.1, with our DFT code for the band gap and the permittivities, and pydefect 0.10.1 for the correction"}, "notes": ["Only the nearest neighbours are listed, so longer bonds may be left out.", "The remaining notes are on the crystal's structure and ground state.", "The gap in r²SCAN is typically 20 to 30% too narrow, by our tests."], "caution": "Some of these results are doubtful; see the notes after them.", "structure": {"cell": {"a": 8.784, "b": 8.788, "c": 8.79, "alpha": 109.63, "beta": 109.41, "gamma": 109.35}, "sites": [["Zr", "1a", 0, 0, 0], ["Zr", "1a", 0.0012, 0.4944, 0.5106], ["Zr", "1a", 0.0302, 0.2719, 0.8198], ["Zr", "1a", 0.21, 0.2385, 0.5383], ["Zr", "1a", 0.2387, 0.0142, 0.7858], ["Zr", "1a", 0.2442, 0.5279, 0.2992], ["Zr", "1a", 0.2882, 0.8159, 0.0389], ["Zr", "1a", 0.4627, 0.7696, 0.749], ["Zr", "1a", 0.4892, 0.0564, 0.5672], ["Zr", "1a", 0.5119, 0.5708, 0.0764], ["Zr", "1a", 0.529, 0.2729, 0.3287], ["Zr", "1a", 0.7157, 0.7443, 0.5426], ["Zr", "1a", 0.7391, 0.5291, 0.7797], ["Zr", "1a", 0.7413, 0.0186, 0.2923], ["Zr", "1a", 0.7876, 0.3154, 0.0439], ["Zr", "1a", 0.9616, 0.7697, 0.2564], ["O", "1a", 0.0242, 0.7512, 0.0315], ["O", "1a", 0.2342, 0.5567, 0.0456], ["O", "1a", 0.2908, 0.3005, 0.824], ["O", "1a", 0.4725, 0.4809, 0.2714], ["O", "1a", 0.5227, 0.0641, 0.8366], ["O", "1a", 0.7342, 0.2477, 0.2363], ["O", "1a", 0.7813, 0.2852, 0.7797], ["O", "1a", 0.9894, 0.0372, 0.2551], ["N", "1a", 0.0071, 0.2542, 0.0601], ["N", "1a", 0.0186, 0.5684, 0.2999], ["N", "1a", 0.2052, 0.7559, 0.7557], ["N", "1a", 0.2159, 0.9833, 0.5178], ["N", "1a", 0.2618, 0.49, 0.5256], ["N", "1a", 0.2816, 0.0721, 0.0606], ["N", "1a", 0.4769, 0.3012, 0.5524], ["N", "1a", 0.4851, 0.7976, 0.5154], ["N", "1a", 0.5129, 0.0191, 0.324], ["N", "1a", 0.5205, 0.7866, 0.0185], ["N", "1a", 0.7003, 0.5104, 0.012], ["N", "1a", 0.72, 0.7672, 0.8053], ["N", "1a", 0.7611, 0.7989, 0.3323], ["N", "1a", 0.7878, 0.5335, 0.556], ["N", "1a", 0.974, 0.2637, 0.5613], ["N", "1a", 0.9777, 0.9957, 0.742]], "relaxed_in": "r²SCAN", "starting_structure": "a calculated one from the Materials Project"}, "values": {"host_band_gap_eV": 2.94, "stable_charges": [0, -1], "further_charges_may_be_stable": true, "transition_levels": [{"charges": "0/-1", "above_valence_band_eV": 0.34, "below_conduction_band_eV": 2.6}]}, "ground_state": {"method": "r²SCAN", "program": "our DFT code", "energy_above_hull_meV_per_atom": 0, "magnetic_order": "none"}, "notes_on_the_results": {"notes": ["Charges from +1 to −1 were calculated, in a supercell of 80 atoms whose images lie 10.1 Å apart. There, at one mean-value k-point, away from Γ, VASP relaxed twelve defect structures with PBEsol, and then, with r²SCAN, the best at each charge that the defect held. A relaxation stops, often at its first step in the second functional, once it is predicted to gain under 4 meV more in the first or 8 meV in the second, and that gain is counted. One that runs out of steps may have up to 50 meV left. The size correction (after Kumagai and Oba) uses a static permittivity of 26 to 30 by axis. Of three sites it is on the one that is lowest at a charge of −1, by 0.02 and 0.05 eV in PBEsol. Its other charges were started only there, and on another site its levels may differ. Of the eight sites that O has, only three were calculated.", "VASP then ran DD-RSH-CAM on two of the defect's structures and on the perfect cell, with the atoms held. Those are the states that were stable in r²SCAN or might become so, and the hybrid hasn't tested any other charge. The valence-band top is the perfect cell's highest level, moved by r²SCAN's step from its k-point to the true top, and the gap of 2.9 eV is DD-RSH-CAM's by our DFT code. DD-RSH-CAM's share of exact exchange falls from 100% at short range to 14% at long range, which is the inverse of the crystal's electronic permittivity, and is half way between at 0.3 Å. Where a band edge is made of d levels whose shell isn't full, DD-RSH-CAM's gap can be far too wide: by 1 to 3 eV in the monoxides from MnO to NiO (Liu et al., 2020, J. Phys.: Condens. Matter 32, 015502). In our tests it is 0.7 eV too wide in TiO₂, whose shell is empty, and in LiCoO₂, whose cobalt has no moment, it is 6.5 eV where HSE06 gives 4.2.", "As the Fermi level rises through the gap, the defect's charge goes from 0 to −1. (0/−1) lies 0.34 eV above the valence-band top and 2.60 eV below the conduction-band bottom. No positive state was found to be stable in the gap (but no starting structure put a second hole into the first one's distortion).", "Counting from the valence-band top, the study from r²SCAN's energies, in HSE06's gap of 2.6 eV, has (0/−1) at 0.03 eV. That puts (0/−1) 2.62 eV below HSE06's conduction-band bottom. That study's energy at a charge of 0 isn't plain r²SCAN's, whose self-interaction tends to spread a carrier. The trapped hole's energy is taken from its orbital, as calculated in the same structure without that carrier.", "At a charge of −1, it has 4 Zr at 2.13 to 2.19 Å, where O had 4 Zr at 2.18 to 2.29 Å. At a charge of 0, with one unpaired electron and 66% of the atoms' spin on two N, it has 4 Zr at 2.14 to 2.18 Å, where O had 4 Zr at 2.18 to 2.29 Å.", "Another form of this crystal is 2 meV per atom lower, so this one may be unstable to a distortion that this supercell can't hold."], "on_the_method": {"known_error": "This sort of defect wasn't checked systematically, but donors' levels deeper than 0.1 eV were 0.4 eV from measured ones on average, and anion vacancies' 0.2 eV."}}, "run_times": {"this_property": ["Our DFT code, r²SCAN DFPT permittivity and Born charges with their ground state (40 atoms, 3×3×3 k-mesh, further k-points of its own for the field's response): 77 s on 16 vCPUs (Intel Xeon).", "Our DFT code, RPA@r²SCAN dielectric matrix at one q-point with its ground state (40 atoms, 1 k-point, 2,180 empty bands, 100 eV screening cutoff): 62 s on 16 vCPUs (Intel Xeon).", "Our DFT code, DD-RSH-CAM single point (40 atoms, 3×3×3 k-mesh): 7.8 min on 32 vCPUs (Intel Xeon).", "Our DFT code, DD-RSH-CAM's screened stand-in single point with band energies (40 atoms, 3×3×3 k-mesh, bands at 2 k-points): 10 min on 32 vCPUs (Intel Xeon).", "Our DFT code, r²SCAN single point (40 atoms, 3×3×3 k-mesh): 23 s on 16 vCPUs (Intel Xeon).", "Our DFT code, HSE06 single point with band energies (40 atoms, 3×3×3 k-mesh, bands at 2 k-points): 7.7 min on 32 vCPUs (Intel Xeon).", "Our DFT code, r²SCAN single point with band energies (40 atoms, 48 k-points, bands at 4 k-points): 19 s on 16 vCPUs (Intel Xeon).", "Our DFT code, r²SCAN DFPT Γ-point phonons, permittivity and Born charges with their ground state (40 atoms, 3×3×3 k-mesh, further k-points of its own for the field's response): 8.4 min on 16 vCPUs (Intel Xeon).", "pydefect, finite-size charge corrections, 18 runs: 2 to 4 s each on 4 vCPUs, summing to 42 s.", "Its runs, timed or not, include those on the perfect crystal, and the semilocal search for the defect's structures."]}}